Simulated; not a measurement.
{"formula": "BiInTe2", "space_group": "R3m", "property": "point defect", "of": {"defect": "Pm on Bi's site"}, "method": {"name": "HSE06 supercell at one k-point, with the atoms held where r²SCAN+rVV10 left them after a search in PBEsol, and corrected for its size, with the 4f electrons of Pm held in the core, as many as Pm³⁺ has", "program": "VASP 6.6.1, with our DFT code for the band gap and the permittivities, and pydefect 0.10.1 for the correction", "known_error": "This sort of defect wasn't checked systematically, but donors' levels deeper than 0.1 eV were 0.3 eV from measured ones on average, and anion vacancies' 0.5 eV; any level at which the 4f shell of Pm gains or loses an electron is missing, and so is any charge that needs one; those tests had no host whose gap r²SCAN closes."}, "notes": ["The 4f electrons of Pm are held in the core, so any band edge, level or trapping that they would bring is left out.", "An electron that might trap itself beside it wasn't sought. Only the nearest neighbours are listed, so longer bonds may be left out."], "caution": "Some of these results are doubtful; see the notes after them.", "values": {"host_band_gap_eV": 0.15, "stable_charges": [0], "transition_levels": []}, "structure": {"cell": {"a": 4.412, "c": 24.324}, "sites": [["Bi", "3a", 0, 0, 0], ["In", "3a", 0, 0, 0.1724], ["Te", "3a", 0, 0, 0.4075], ["Te", "3a", 0, 0, 0.5879]], "relaxed_in": "r²SCAN+rVV10", "starting_structure": "a calculated one from the Alexandria database"}, "ground_state": {"method": "r²SCAN+rVV10", "program": "our DFT code", "energy_above_hull_meV_per_atom": 90, "magnetic_order": "none"}, "notes_on_the_results": {"notes": ["The perfect crystal gains by a distortion that a defect or a carrier set off in another calculation, so it is probably unstable at 0 K, and these numbers are for the undistorted form.", "Charges from +2 to −2 were calculated, in a supercell of 48 atoms whose images lie 12.3 Å apart. There, at one mean-value k-point, away from Γ, VASP relaxed 15 defect structures with PBEsol, and then, with r²SCAN+rVV10, the best at each charge that the defect held. A relaxation stops, often at its first step in the second functional, once it is predicted to gain under 4 meV more in the first or 8 meV in the second, and that gain is counted. One that runs out of steps may have up to 50 meV left. The size correction (after Kumagai and Oba) uses a static permittivity of 74 to 154 by axis, from our DFT code's perturbation theory with r²SCAN. That functional gives this crystal next to no gap, so the permittivity is a rough one, from a coarse k-mesh that avoids the points of high symmetry.", "VASP then ran HSE06 on one of the defect's structures and on the perfect cell, with the atoms held. Those are the states that were stable in r²SCAN or might become so, and the hybrid hasn't tested any other charge. The valence-band top is the perfect cell's highest level, moved by r²SCAN's step from its k-point to the true top, and the gap of 0.1 eV is HSE06's by our DFT code. Spin–orbit coupling is left out, and may narrow that gap by up to about 1 eV.", "The defect is neutral at every Fermi level, with no level found in the gap. No positive state was found to be stable in the gap. No negative state was found to be stable in the gap.", "Counting from the valence-band top, the study from r²SCAN+rVV10's energies, in the same gap, has no level in the gap.", "At a charge of 0, it has 6 Te at 3.14 to 3.21 Å, where Bi had 6 Te at 3.12 to 3.19 Å.", "In r²SCAN+rVV10 the crystal's bands meet or nearly do, so its step to the valence-band top is rough.", "The remaining notes are on the crystal's structure and ground state.", "Another structure of this formula, one built by analogy with a form of TlBiTe₂, in space group R-3m, lies 45 meV per atom below the crystal.", "The ground state's bands, in r²SCAN+rVV10, touch or overlap only slightly, and that functional can close a real gap."]}, "run_times": {"this_property": ["Our DFT code, r²SCAN single point, 2 runs (4 atoms): 5 s (75 k-points) and 28 s (1,728 k-points) on 4 vCPUs (AMD EPYC).", "Our DFT code, r²SCAN single point with band energies, 3 runs (4 atoms): from 10 s (392 k-points, bands at 11 k-points) to 20 s (392 k-points, bands at 181 k-points) on 4 vCPUs, summing to 42 s.", "Our DFT code, r²SCAN single point with band energies (4 atoms, 392 k-points, bands at 612 k-points): 17 s on 16 vCPUs (AMD EPYC).", "Our DFT code, HSE06 single point with band energies, 3 runs (4 atoms, 108 k-points): from 23 s (bands at 3 k-points) to 55 s (bands at 6 k-points) on 16 vCPUs (Intel Xeon), summing to 1.9 min.", "Our DFT code, r²SCAN DFPT permittivity and Born charges with their ground state (4 atoms, 64 k-points): 2.5 min on 4 vCPUs (Intel Xeon).", "Our DFT code, r²SCAN DFPT Γ-point phonons with their ground state (4 atoms, 64 k-points): 5.5 min on 4 vCPUs (Intel Xeon).", "pydefect, finite-size charge corrections, 12 runs: 2 to 4 s each on 4 vCPUs (Intel Xeon), summing to 31 s.", "Its runs, timed or not, include those on the perfect crystal, and the semilocal search for the defect's structures."]}}